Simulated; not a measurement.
{"formula": "C26H10F2N4S2", "space_group": "P-1", "property": "effective masses", "method": {"name": "r²SCAN+rVV10 without spin–orbit coupling or phonons, as the bare bands' conductivity masses, averaged over each edge's carriers at 300 K", "program": "The DFT code and BoltzTraP2 26.3.1"}, "notes": ["A carrier's mass is the harmonic mean over directions.", "The distance to the next band is the least at one k-point, among the states within 0.1 eV of the edge.", "Values are capped at 50 mₑ. A heavier mass is only rough, and the interpolation's noise can make it far too light.", "Coordinates of k are in the reciprocal axes of the conventional cell."], "caution": "Some of these results are doubtful; see the notes after them.", "values": {"electron_mass_mₑ": 1.8, "electron_masses_by_direction_mₑ": {"at 6° from the normal to the bc plane": 0.8, "at 6° from [01−1]": 2.3, "at 7° from [011]": 27}, "electron_density_of_states_mass_mₑ": 2.6, "effective_density_of_conduction_states_at_300_K_per_cm3": 1.1e+20, "conduction_bottom_at": "zone-boundary point k = (0, 0.5, 0.5)", "distance_to_the_next_conduction_band_eV": 2.32, "hole_mass_mₑ": 3.3, "hole_masses_by_direction_mₑ": {"at 22° from [01−1]": 1.5, "at 13° from [011]": 4.3, "at 3° from the normal to the bc plane": "over 50"}, "hole_density_of_states_mass_mₑ": 4.5, "effective_density_of_valence_states_at_300_K_per_cm3": 2.4e+20, "valence_top_at": "Γ", "distance_to_the_next_valence_band_eV": 0.43}, "structure": {"cell": {"a": 6.921, "b": 7.755, "c": 9.042, "alpha": 80.58, "beta": 89.48, "gamma": 86.77}, "sites": [["C", "2i", 0.0047, 0.4483, 0.3568], ["C", "2i", 0.0482, 0.6631, 0.5204], ["C", "2i", 0.0567, 0.6202, 0.3718], ["C", "2i", 0.1137, 0.7386, 0.2483], ["C", "2i", 0.13, 0.6905, 0.1039], ["C", "2i", 0.1612, 0.913, 0.2524], ["C", "2i", 0.3065, 0.0301, 0.7415], ["C", "2i", 0.3174, 0.1003, 0.8744], ["C", "2i", 0.3531, 0.1273, 0.6054], ["C", "2i", 0.3741, 0.269, 0.8745], ["C", "2i", 0.416, 0.2967, 0.6021], ["C", "2i", 0.4241, 0.3669, 0.7379], ["C", "2i", 0.4749, 0.4214, 0.4799], ["H", "2i", 0.0051, 0.4065, 0.248], ["H", "2i", 0.2584, 0.8989, 0.7473], ["H", "2i", 0.2797, 0.0221, 0.9798], ["H", "2i", 0.3409, 0.0758, 0.5015], ["H", "2i", 0.3779, 0.3223, 0.9779], ["N", "2i", 0.1488, 0.6558, 0.9845], ["N", "2i", 0.2016, 0.0573, 0.2448], ["S", "2i", 0.5003, 0.4192, 0.2894], ["F", "2i", 0.0985, 0.8226, 0.5358]], "relaxed_in": "r²SCAN+rVV10", "starting_structure": "a measured one from the Crystallography Open Database"}, "ground_state": {"method": "r²SCAN+rVV10", "program": "dft", "energy_above_hull_meV_per_atom": 371, "magnetic_order": "none"}, "notes_on_the_results": {"notes": ["Holes, whose edge lies at Γ: 1.54 mₑ at 22° from [01−1], 4.34 at 13° from [011] and 51 at 3° from the normal to the bc plane, with a harmonic mean of 3.34. Their density-of-states mass, with all bands and valleys, is 4.54 mₑ. At the edge's own wavevector, the next band lies 0.46 eV lower. Among the states within 0.1 eV of the edge, that vertical distance falls to about 0.43 eV.", "The gap of these bands, 0.51 eV, is well under HSE06's with spin–orbit coupling, 0.89, so their edges may be other states than the real ones, or have other shapes.", "The remaining notes are on the crystal's structure and ground state.", "Its volume ends 7% smaller than in the measured structure from which it began. The calculation leaves out thermal and zero-point expansion.", "In our tests on crystals of molecules, so narrow a gap in r²SCAN+rVV10 was typically 25 to 40% narrower than HSE06's, which may itself be too narrow."], "on_the_method": {"known_error": "We have no test on crystals of molecules or on bands as narrow as its holes', whose masses depend strongly on the functional, and whose real carriers often hop as small polarons."}}, "run_times": {"this_property": ["r²SCAN+rVV10 single point with band energies, 5 runs (44 atoms, 48 k-points): from 18 s (bands at 61 k-points) to 71 s (bands at 320 k-points) on 16 vCPUs, summing to 3.1 min.", "BoltzTraP2, band interpolation and Boltzmann transport (44 atoms, 3 bands, 585 irreducible k-points): 5 s on 4 vCPUs (Intel Xeon).", "Together these used 51 vCPU-minutes."]}}